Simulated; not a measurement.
{"formula": "In8As7P", "space_group": "F-43m", "property": "barrier to an ion's migration", "of": {"ion": "In", "charge": 3, "mechanism": "vacancy", "path": "the easiest"}, "method": {"name": "r²SCAN+rVV10 in a supercell, on paths from nudged elastic bands in the learned potential PET-MAD", "program": "The DFT code, with UPET 0.3.1 and ASE 3.30 for the paths"}, "notes": ["The barrier is the least energy, above the lowest form of one isolated vacancy, at which the hops that were found join into an endless path. The energy to make the vacancy, its binding to other defects, and zero-point motion are left out.", "The potential's own values come from structures that the learned potential PET-MAD relaxed and DFT didn't. The potential was trained on r²SCAN, and has no notion of charge.", "An element's sites are numbered in the order in which the structure lists them.", "Fixed settings of the search for hops, unless a run says otherwise: BFGS relaxes the defect's forms to 0.015 eV/Å or for 150 steps, whichever comes first. A band starts with 5 to 9 images between its ends, and has springs of 1 eV/Å² and the improved tangent. FIRE moves it to 0.3 eV/Å or for 25 steps, and then, with its top image climbing and looser limits for the others, to 0.04 eV/Å or for 80 steps. A band that passes a resting place is split there. A top image that hasn't settled is then moved on its own, by BFGS. A hop is given up if its ends relax to other places, if over 0.12 eV/Å is left on its top image, or if an atom jumps over 2.2 Å between images. In a larger cell BFGS relaxes each form and saddle to 0.01 eV/Å or for 110 steps, with a saddle kept from moving along its band. Any band still running 120 minutes into the search is stopped, and so is any relaxation at 180 minutes.", "Fixed settings of DFT's correction of a hop: it takes up to 10 quasi-Newton steps, which start from the potential's force constants and move no atom over 0.2 Å. They end once the next is predicted to change the energy by under 0.02 eV, or 0.06 after the last that is allowed, and that change is added. A saddle whose first forces reach 0.15 eV/Å (rms) is also tested by a step off it, if any step is left."], "caution": "Some of these results are doubtful; see the notes after them.", "values": {"barrier_eV": 1.61, "path_crosses_the_crystal": "in all three directions", "hops_calculated_in_DFT": [{"between": "In1 and In1", "length_Å": 4.28, "direction": "along ⟨110⟩", "saddle_above_the_lowest_form_eV": 1.53}, {"between": "In1 and In1", "length_Å": 4.29, "direction": "along ⟨110⟩", "saddle_above_the_lowest_form_eV": 1.61}, {"between": "In1 and In2", "length_Å": 4.28, "direction": "along ⟨110⟩", "saddle_above_the_lowest_form_eV": 1.62}], "energy_above_the_lowest_form_eV": {"In1": 0.0, "In2": 0.11}, "neighbours_of_the_moving_ion": {"at_the_limiting_saddle": "3 As at 2.54 to 2.78 Å, 2 more As at 3.12 Å and 2 In at 3.51 Å", "nearest_other_atom_there": "As at 3.99 Å", "nearest_As_there_had_they_not_moved": "2.09 to 2.96 Å", "nearest_As_when_it_is_on_its_lattice_site": "4 at 2.62 Å"}, "by_the_learned_potential_alone": {"barrier_without_size_correction_eV": 1.15, "energies_along_the_limiting_hop_without_size_correction_eV": [0.0, 0.27, 0.59, 1.01, 1.15, 1.1, 0.72, 0.57, 0.0], "limiting_hop_bows_by_Å": 0.7}}, "structure": {"cell": {"a": 12.114}, "sites": [["In", "16e", 0.1251, 0.1251, 0.1251], ["In", "16e", 0.6228, 0.6228, 0.6228], ["As", "4a", 0, 0, 0], ["As", "24g", 0.5004, 0.25, 0.25], ["P", "4b", 0.5, 0.5, 0.5]], "relaxed_in": "r²SCAN+rVV10", "starting_structure": "an ordered model of a disordered alloy, made by putting other elements into a structure from the Materials Project or the Crystallography Open Database and relaxing it with the learned potential PET-OMat"}, "ground_state": {"method": "r²SCAN+rVV10", "program": "dft", "energy_above_hull_meV_per_atom": 2, "magnetic_order": "none"}, "notes_on_the_results": {"notes": ["The supercell has 64 atoms and repeats every 12.1 Å, with the crystal's lattice held. The vacancy is made by removing In³⁺, against a uniform background charge, so no polaron goes with it. The crystal's gap is too narrow to tell whether the vacancy keeps that charge, or passes some of it to the bands.", "As the potential relaxes it in this supercell, without DFT, the vacancy is lowest at In1. It is 0.14 eV higher at In2.", "The barrier isn't corrected for the strain between the defect and its periodic copies, which is often worth 0.1 eV. The potential's correction, from a cell of 256 atoms (21.0 Å), wasn't applied, since the potential is too far from r²SCAN+rVV10 here. By a sum over point charges, the charge's interaction with its copies makes the barrier too high by about 1.2 eV divided by the static permittivity, which wasn't calculated.", "On the potential's vacancy and saddle, r²SCAN+rVV10 found forces of 0.16 eV/Å (rms). Relaxing them in r²SCAN+rVV10 moved atoms by up to 0.57 Å. That took 1 step for the vacancy and 9 steps for the saddle.", "In the supercell the potential has 1.15 eV for the saddle that limits its own easiest path, and on the same structures, with no atom moved, a second potential, PET-OMat, has 1.16 eV.", "The search follows a limited number of forms and hops, and can miss a lower path. Of 7 candidate hops, 4 were followed to a saddle.", "The remaining notes are on the crystal's structure and ground state.", "In r²SCAN+rVV10, a gap as narrow as this crystal's is often half the real one, or less."]}, "run_times": {"this_property": ["The learned potential PET-MAD, relaxations and nudged elastic bands for a vacancy's hops (63 atoms, at least 4 paths, minima and saddles relaxed again with 255 atoms): 7.9 min on 16 vCPUs (AMD EPYC).", "The learned potential PET-MAD, finite-difference Hessian to precondition DFT's steps, 5 runs (63 atoms): 46 to 68 s each on 4 vCPUs (AMD EPYC), summing to 5.3 min.", "r²SCAN+rVV10 single point, 35 runs (63 atoms, 4 k-points, charged cell): 14 to 30 s each on 16 vCPUs, summing to 12 min.", "Together these used 5.7 vCPU-hours."]}}